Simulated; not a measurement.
{"formula": "Rb2CuMnS4", "space_group": "Fddd", "property": "band gap", "method": {"name": "HSE06, without phonons or spin–orbit coupling", "program": "dft", "known_error": "In our tests on 44 magnetic insulators of 3d metals, HSE06 missed the measured gap, mostly an edge of absorption, by 0.7 eV on average, and was usually too wide."}, "notes": ["The least direct gap is taken within one spin.", "HSE06's band edges were sought on its k-mesh, at points where the ground state's bands lie at or near their edges, and where its own levels pointed to a narrower gap. So a place that symmetry doesn't fix is usually taken from those bands, and is only rough.", "HSE06 can hold up moments and open a false gap in a compound that is really a metal, as many with one d electron or a mixed valence are.", "Coordinates of k are in the reciprocal axes of the conventional cell.", "The remaining notes are on the crystal's structure and ground state.", "r²SCAN+rVV10 can choose the wrong magnetic order, or give one to a crystal that really has none."], "caution": "The crystal's structure or ground state is in some doubt; see the notes after the results.", "structure": {"origin_choice": 2, "cell": {"a": 5.483, "b": 12.918, "c": 22.981}, "sites": [["Rb", "16g", 0.125, 0.125, 0.3027], ["Cu", "8a", 0.125, 0.125, 0.125], ["Mn", "8b", 0.125, 0.125, 0.625], ["S", "32h", 0.106, 0.2808, 0.8221]], "relaxed_in": "r²SCAN+rVV10", "starting_structure": "a calculated one from the Alexandria database"}, "values": {"band_gap_eV": 0.62, "gap_type": "indirect", "valence_top_at": "near k = (0.5, 0, 0.55)", "conduction_bottom_at": "near k = (0.05, 1, 1)", "least_direct_gap_eV": 0.83, "least_direct_gap_at": "near k = (0.46, 0, 0.22)"}, "ground_state": {"method": "r²SCAN+rVV10", "program": "dft", "energy_above_hull_meV_per_atom": 37, "band_gap_eV": 0.24, "magnetic_order": "ferromagnetic"}, "notes_on_the_results": {"notes": ["Both edges belong to the majority spin.", "The remaining notes are on the crystal's structure and ground state.", "Calculated moments can open a gap as narrow as this crystal's in one that is really a metal, as r²SCAN's do in TaSe₂, though a real gap may also be wider."]}, "run_times": {"this_property": ["HSE06 single point with band energies, 3 runs (16 atoms, 24 k-points, spin-polarised): from 80 s (bands at 4 k-points) to 2.1 min (bands at 17 k-points) on 16 vCPUs (Intel Xeon), summing to 4.9 min.", "HSE06 single point with band energies (16 atoms, 24 k-points, bands at 4 k-points, spin-polarised): 54 s on 32 vCPUs (Intel Xeon).", "PBEsol+U single point, 4 runs (16 atoms, 9 k-points, spin-polarised): 8 to 16 s each on 4 vCPUs, summing to 51 s.", "PBEsol+U search for the lowest filling of the orbitals (16 atoms, 9 k-points, spin-polarised, light settings): 10 s on 4 vCPUs (Intel Xeon).", "Together these used 1.9 vCPU-hours."]}}